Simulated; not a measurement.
{"formula": "Sr2(CN2)Cl2", "space_group": "C2/m", "property": "Seebeck coefficient against doping and temperature", "of": {"carriers": "holes"}, "method": {"name": "Boltzmann equation at a constant relaxation time, on r²SCAN's bands with spin–orbit coupling", "program": "The DFT code and BoltzTraP2 26.3.1", "known_error": "In our only tests with gaps over 1 eV in r²SCAN, on three oxides and TiCoSb, whose gaps reach 2.2 eV, it fell short of all 14 measured coefficients, typically by a third."}, "notes": ["BoltzTraP2 interpolated the bands from 256 k-points that symmetry leaves distinct, and misses further points near the edges by about 1 meV.", "Each mass is that of one parabolic band with as many holes and the same conductivity or Seebeck coefficient.", "While one sign of carrier conducts, the coefficient depends on how the relaxation time changes with energy, and not on its length. The second set of values has scattering in proportion to the density of states, which in doped crystals missed measurements by more, nearly always falling short, and sometimes had the wrong sign.", "Doping only moves the Fermi level in the static crystal's bands, which is crude at 10²¹ per cm³. Phonon drag and polarons are left out, and whether the crystal can be so doped or so heated isn't calculated.", "The remaining notes are on the crystal's structure and ground state.", "The gap in r²SCAN is typically 20 to 30% too narrow, by our tests."], "caution": "Some of these results are doubtful; see the notes after them.", "values": {"net_doping_per_cm3": [1e+18, 1e+19, 1e+20, 1e+21], "seebeck_coefficient_microvolt_per_K": {"300 K": [752, 554, 358, 184], "600 K": [835, 637, 438, 243], "900 K": [858, 660, 461, 262]}, "seebeck_coefficient_with_scattering_by_density_of_states_microvolt_per_K": {"300 K": [664, 465, 270, 105], "600 K": [789, 591, 394, 209], "900 K": [839, 641, 443, 248]}, "seebeck_coefficient_by_axis_microvolt_per_K": {"best conducting": {"300 K": [753, 554, 359, 184], "600 K": [834, 636, 437, 241], "900 K": [856, 658, 460, 260]}, "second": {"300 K": [755, 557, 362, 192], "600 K": [845, 647, 449, 254], "900 K": [869, 670, 472, 272]}, "third": {"300 K": [704, 506, 310, 132], "600 K": [793, 595, 397, 204], "900 K": [840, 642, 444, 248]}}, "conductivity_over_relaxation_time_1e18_per_ohm_m_s": {"300 K": [0.0073, 0.073, 0.72, 6.4], "600 K": [0.0053, 0.053, 0.52, 5.0], "900 K": [0.0043, 0.043, 0.43, 4.1]}, "conductivity_over_relaxation_time_by_axis_1e18_per_ohm_m_s": {"best conducting": {"300 K": [0.018, 0.18, 1.8, 16], "600 K": [0.013, 0.13, 1.3, 12], "900 K": [0.01, 0.1, 1.0, 10]}, "second": {"300 K": [0.0034, 0.033, 0.33, 2.9], "600 K": [0.0026, 0.026, 0.26, 2.5], "900 K": [0.0022, 0.022, 0.22, 2.1]}, "third": {"300 K": [0.0006, 0.006, 0.057, 0.42], "600 K": [0.00029, 0.0029, 0.029, 0.25], "900 K": [0.00021, 0.0021, 0.02, 0.19]}}, "fermi_level_below_the_valence_band_top_eV": {"300 K": [-0.16, -0.1, -0.04, 0.03], "600 K": [-0.39, -0.27, -0.15, -0.02], "900 K": [-0.63, -0.45, -0.27, -0.09]}, "conductivity_mass_in_electron_masses": {"300 K": [3.9, 3.9, 3.9, 4.4], "600 K": [5.3, 5.4, 5.4, 5.6], "900 K": [6.6, 6.6, 6.6, 6.8]}, "seebeck_mass_in_electron_masses": {"300 K": [7.4, 7.4, 7.5, 8.4], "600 K": [7.0, 7.0, 7.0, 6.9], "900 K": [5.6, 5.6, 5.6, 5.4]}, "highest_power_factor_over_relaxation_time_1e10_W_per_m_K2_s": {"300 K": 22, "600 K": 29, "900 K": 28}, "doping_at_that_power_factor_per_cm3": {"300 K": 1e+21, "600 K": 1e+21, "900 K": 1e+21}, "seebeck_coefficient_at_that_power_factor_microvolt_per_K": {"300 K": 184, "600 K": 243, "900 K": 262}, "gap_of_these_bands_eV": 4.76}, "structure": {"cell": {"a": 9.655, "b": 4.267, "c": 7.275, "beta": 97.98}, "sites": [["Sr", "4i", 0.3179, 0, 0.2284], ["C", "2a", 0, 0, 0], ["N", "4i", 0.1151, 0, 0.946], ["Cl", "4i", 0.37, 0, 0.6488]], "relaxed_in": "r²SCAN", "starting_structure": "a measured one from the Crystallography Open Database"}, "ground_state": {"method": "r²SCAN", "program": "dft", "energy_above_hull_meV_per_atom": 0, "magnetic_order": "none"}, "notes_on_the_results": {"notes": ["The bands have a gap of 4.76 eV, against a gap of 4.76 eV without spin–orbit coupling.", "Within 0.3 eV of their top, the valence bands have maxima at the zone-boundary point k = (1, 0, 0) (one valley) and at the zone-boundary point k = (1, 0, −0.5) (one valley, 0.04 eV lower). Here k is in the reciprocal axes of the conventional cell. Valleys with a barrier of under 15 meV between them count as one.", "The values without an axis are for grains of all orientations side by side. In so low a symmetry the axes are the conductivity's principal ones, which are found anew at each doping and temperature. It can conduct under 5% as well along the third as it does at best, so the coefficient there is of little use.", "The highest power factor is sought among the dopings of 10¹⁷ to 10²¹ per cm³ that give the coefficient the carriers' own sign, and leave the Fermi level within 0.5 eV of the gap. At 300, 600 and 900 K it is still rising at one of those limits."]}, "run_times": {"this_property": ["r²SCAN+SOC single point with band energies, 3 runs (7 atoms, 72 k-points): from 9 s (bands at 41 k-points) to 17 s (bands at 182 k-points) on 16 vCPUs (AMD EPYC), summing to 36 s.", "BoltzTraP2, band interpolation and Boltzmann transport (7 atoms, 6 bands, 256 irreducible k-points): 6 s on 4 vCPUs (Intel Xeon).", "BoltzTraP2, band interpolation and search for valleys (7 atoms, 6 bands, 256 irreducible k-points): 3 s on 4 vCPUs (Intel Xeon).", "Together these used 10 vCPU-minutes."]}}